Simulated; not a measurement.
{"formula": "Tl2TbHoS4", "space_group": "P2/m", "property": "refractive index and optical absorption", "method": {"name": "r²SCAN+rVV10 by independent particles, moved to HSE06's gap, without excitons, local fields, phonons or spin–orbit coupling", "program": "our DFT code", "known_error": "We have no test with 4f electrons held in the core, and in our tests on 54 other crystals with direct gaps over 1.2 eV, it missed the refractive index measured below the gap by 3% on average."}, "notes": ["If p, d or f levels of Tl form a band edge, spin–orbit coupling mixes them, which can brighten a weak or forbidden transition, though not one that parity forbids, and can shrink the spread between polarisations. The 4f electrons of Tb and Ho are held in the core, so every transition from or to them is missing, and the real crystal can absorb light below these onsets.", "Spin–orbit coupling, which is left out, narrows the band gap by an estimated 0.12 eV, but hardly changes the least direct one.", "The onsets share the error of HSE06's gap. In our tests on six semiconductors with 4f electrons in the core, HSE06's gap was narrower than the measured one, mostly an edge of absorption, by 0.35 eV on average and by up to 0.6.", "Coordinates of k are in the reciprocal axes of the conventional cell.", "The remaining notes are on the crystal's structure and ground state.", "Tb and Ho are calculated as trivalent, with their 4f electrons held in the core, so those moments and levels are left out. Their PAW files are pslibrary's, regenerated with an added f projector that was set by agreement with VASP.", "The gap in r²SCAN+rVV10 is typically 20 to 30% too narrow, by our tests.", "With spin–orbit coupling a gap in r²SCAN+rVV10 is usually too narrow, so it needn't be nearer the real one than the gap without.", "The ground state's values with spin–orbit coupling are our DFT code's without it, plus the changes that VASP finds in r²SCAN, since our DFT code can't add it with our PAW files that hold 4f electrons in the core."], "caution": "The crystal's structure or ground state is in some doubt; see the notes after the results.", "values": {"refractive_index_at_long_wavelengths": 2.58, "electronic_permittivity": 6.68, "refractive_index_at_589_nm": 2.76, "refractive_index_at_589_nm_by_polarisation": {"along b": 2.73, "along a": 2.73, "perpendicular to the ab plane": 2.82}, "birefringence_at_long_wavelengths": 0.078, "birefringence_at_589_nm": 0.097, "abbe_number": null, "onset_of_direct_absorption_at_1_per_μm_eV": 3.25, "onset_above_band_gap_eV": 1.24, "onset_of_direct_absorption_at_10_per_μm_eV": 3.73, "direct_absorption_at_589_nm_per_μm": 0, "efficiency_of_an_ideal_solar_cell_0.5_μm_thick_by_direct_absorption_percent": 1.5}, "structure": {"cell": {"a": 6.902, "b": 3.984, "c": 7.805, "beta": 107.14}, "sites": [["Tl", "1a", 0, 0, 0], ["Tl", "1e", 0.5, 0.5, 0], ["Tb", "1f", 0, 0.5, 0.5], ["Ho", "1g", 0.5, 0, 0.5], ["S", "2m", 0.2358, 0, 0.7004], ["S", "2n", 0.2691, 0.5, 0.3006]], "relaxed_in": "r²SCAN+rVV10", "starting_structure": "a calculated one from the Alexandria database"}, "ground_state": {"method": "r²SCAN+rVV10", "program": "our DFT code", "energy_above_hull_meV_per_atom": 0, "magnetic_order_without_4f_moments": "none"}, "notes_on_the_results": {"notes": ["Every transition is moved up by 0.44 eV, which makes the least direct gap 2.35 eV, as in HSE06. The band gap in HSE06 is 2.01 eV, and without phonons nothing is absorbed between the two.", "The transition across r²SCAN+rVV10's least direct gap, at the zone-boundary point k = (0, 0, 0.5), is forbidden or nearly so: its Kane energy 2|p|²/m is under 0.01 eV. The first transition at that point whose mean Kane energy is 1 eV or more lies 0.89 eV higher.", "Direct absorption that is under 1 per μm, but can still matter in a thick piece, begins at the least direct gap of 2.35 eV.", "Some polarisation reaches 1 per μm at 3.22 eV, and at 3.32 eV all of them do, a spread of 0.10 eV. The first polarisation lies perpendicular to the ab plane and the last along a, 88° apart.", "Up to 9 eV, the mean ε₂, smoothed by 0.1 eV, has a peak of 16 at 4.6 eV.", "The mean index rises by 0.1493 from 656 to 486 nm, for an Abbe number of 11.8, which doesn't count, since the crystal absorbs at or near those wavelengths.", "Sunlight (AM1.5G) offers 14.4 mA/cm² above the band gap of 2.01 eV, of which a film 500 nm thick on a mirror, with no reflection at its front, absorbs 1.0 by direct transitions. With only the radiative loss of a perfect absorber with that gap, a film's efficiency would be 1.5%. With so indirect a gap a real film also absorbs with a phonon's help, as silicon does, and could be far more efficient.", "The remaining notes are on the crystal's structure and ground state.", "The ground state's band edges weren't searched for again with spin–orbit coupling, so its gap with that may be too wide."]}, "run_times": {"this_property": ["Our DFT code, HSE06 single point with band energies (8 atoms, 50 k-points, bands at 3 k-points): 83 s on 16 vCPUs (Intel Xeon).", "Our DFT code, r²SCAN+rVV10 single point with independent-particle optics (8 atoms, 80 k-points, 84 bands, k·p interpolation between the k-points): 68 s on 4 vCPUs (Intel Xeon).", "Our DFT code, r²SCAN+rVV10 single point with independent-particle optics (8 atoms, 80 k-points, 1 k-point for the optics, 25 empty bands): 34 s on 4 vCPUs (Intel Xeon).", "Together these used 29 vCPU-minutes."]}}